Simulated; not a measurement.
{"material": "amorphous C₅₆B₃₅H₉ at 2.450 g/cm³", "nominal_atomic_percent": {"B": 35.0, "C": 56.0, "H": 9.0}, "how_its_cells_were_made": "Learned potentials (NEPs) cooled 6 melts of about 107 atoms (starting temperature 3300 to 4000 K) at 8.6 to 34 K/ps, at the stated density. Of several coolings of each, the amorphous one of lowest energy was annealed by the learned potential PET-MAD. The amorphous ones were 5 from NEP89. VASP, in r²SCAN+rVV10 without spin, then relaxed each glass's atoms at 0 K. Springs hindered gas molecules from forming while it was hot. The density is an input. So fast a quench leaves far more dangling bonds than a real film has, and the composition may really crystallise or unmix.", "remarks": ["Some of these results are doubtful; see the notes after them."], "cell": "Number 3 of 5. One cell's values scatter about the glass's.", "atoms_in_the_cell": {"B": 38, "C": 61, "H": 10}, "structure": {"method": "A learned potential's quench, last relaxed in r²SCAN+rVV10 by our DFT code.", "cubic_cell_side_angstrom": 9.212, "positions_angstrom": {"B": [[0.1, 1.43, 5.09], [2.29, 1.5, 0.8], [5.69, 0.06, 2.17], [4.01, 8.33, 6.66], [6.13, 0.46, 6.7], [3.18, 8.83, 8.74], [5.06, 7.4, 8.99], [2.42, 6.12, 2.31], [7.01, 8.21, 2.93], [2.29, 5.55, 5.3], [0.3, 5.23, 3.58], [5.66, 2.17, 0.79], [7.85, 4.24, 1.43], [3.16, 0.12, 2.62], [0.7, 2.78, 2.3], [2.02, 0.39, 6.0], [1.07, 5.11, 6.93], [1.55, 0.68, 4.39], [7.05, 8.59, 1.21], [0.54, 0.21, 2.07], [7.72, 1.54, 0.69], [3.04, 1.54, 4.58], [6.36, 6.27, 1.62], [3.3, 6.4, 7.46], [1.05, 3.35, 5.35], [8.8, 6.12, 0.39], [4.7, 6.94, 2.77], [3.31, 3.08, 2.82], [5.52, 2.91, 7.45], [6.57, 1.77, 4.28], [8.21, 6.53, 5.67], [1.63, 7.56, 3.68], [3.85, 2.57, 8.25], [7.97, 9.2, 5.89], [8.88, 3.34, 8.77], [6.21, 3.32, 4.92], [0.65, 7.2, 5.44], [6.08, 7.13, 6.64]], "C": [[3.93, 1.53, 5.78], [8.02, 8.07, 7.94], [0.91, 6.41, 2.74], [1.72, 2.8, 7.12], [6.33, 0.76, 0.56], [8.77, 1.19, 6.57], [9.11, 4.58, 0.46], [0.82, 1.59, 1.21], [8.54, 8.4, 1.84], [1.49, 2.25, 4.37], [2.51, 8.14, 6.21], [1.16, 7.88, 8.54], [0.34, 0.91, 7.85], [5.42, 4.59, 0.18], [6.65, 4.45, 3.86], [8.13, 4.41, 3.32], [1.28, 7.3, 0.55], [5.12, 3.16, 8.96], [4.77, 0.35, 5.96], [0.17, 6.2, 6.46], [3.4, 1.63, 1.85], [2.62, 6.77, 0.89], [7.68, 6.8, 8.7], [8.45, 3.2, 2.63], [3.79, 7.86, 0.67], [5.73, 4.03, 2.62], [2.94, 3.55, 7.11], [4.11, 2.74, 6.58], [8.6, 7.98, 4.97], [0.04, 8.67, 8.12], [3.97, 1.61, 3.29], [6.52, 1.83, 7.13], [6.02, 2.58, 2.26], [1.79, 3.32, 3.28], [7.96, 8.77, 3.95], [6.33, 4.76, 1.4], [6.7, 6.32, 5.48], [2.65, 5.08, 6.88], [8.36, 3.46, 7.3], [4.75, 7.1, 7.42], [0.16, 7.08, 1.55], [2.41, 7.73, 7.71], [6.43, 5.91, 4.18], [7.47, 2.48, 1.92], [5.51, 1.41, 3.15], [9.09, 1.78, 9.17], [2.89, 1.2, 8.54], [1.67, 9.0, 3.09], [4.31, 8.36, 2.1], [2.19, 7.11, 5.05], [0.58, 3.65, 6.9], [6.5, 7.27, 0.43], [1.43, 4.49, 4.38], [6.96, 8.45, 7.0], [7.79, 2.18, 6.94], [4.27, 4.33, 2.78], [3.8, 5.64, 2.8], [5.25, 3.73, 6.09], [7.91, 0.95, 4.38], [1.79, 1.32, 7.41], [6.27, 6.83, 3.1]], "H": [[5.86, 5.1, 8.55], [4.49, 5.12, 0.41], [4.82, 9.0, 5.01], [2.81, 5.87, 0.26], [0.81, 4.44, 1.07], [6.03, 0.35, 8.82], [7.3, 6.05, 7.99], [4.28, 1.48, 1.23], [7.77, 4.35, 7.05], [4.83, 4.73, 6.07]]}}, "density": {"method": "It's an input.", "g_per_cm3": 2.45}, "pressure": {"method": "The static pressure at that density, in r²SCAN+rVV10 by our DFT code.", "known_error": "It was within 1.5 GPa of VASP's in 19 films. It depends on the quench, and isn't a prediction of a deposited film's stress.", "gpa": 3.0}, "thermal_conductivity": {"method": "Calculated by the harmonic theory of Allen and Feldman, in r²SCAN+rVV10 without spin, by our plane-wave PAW DFT code. That relaxed the cell's atoms again at its volume, to 0.003 eV/Å, and found its force constants by perturbation theory, at 500 eV and the k-point (¼, ¼, ¼). They were interpolated to 4×4×4 wavevectors. The long-ranged forces of the Born charges are left out in this cell, where the filled and empty levels at that k-point, which may be a defect's, lie within 0.5 eV, and the levels there are smeared by 0.05 eV. A mode's diffusivity sums its couplings to the others by the heat flux, and we gave that sum's delta function a Gaussian's standard deviation of 2.4 meV, which is four spacings of the lower half of the modes. The modes have Bose–Einstein statistics, and the structure is frozen at every temperature. Anharmonicity, the long free paths of sound waves, any electrons' heat and a film's interfaces are left out.", "known_error": "It failed its check, and can read far too low. For 17 films of silicon nitride, silicon and carbon at room temperature, it gave a median 0.7 of the measured value, and 0.4 to 1.0 for eight in ten. It told them apart no better than one constant does. Hydrogenated silicon came out at a third of the measured value, and a bulk diamond-like carbon at under a tenth. Three carbon films read 0.8 to 1.5 at room temperature, and 0.4 to 0.9 at 100 K.", "cautions": ["Some of these results are doubtful; see the notes after them."], "at_300_k_w_per_m_k": 1.67, "along_x_y_and_z_at_300_k_w_per_m_k": [1.89, 1.79, 1.33], "by_temperature_w_per_m_k": {"100 K": 0.421, "150 K": 0.775, "200 K": 1.12, "250 K": 1.42, "300 K": 1.67, "400 K": 2.03, "500 K": 2.25, "600 K": 2.4}, "notes_on_the_results": {"cautions": ["In this cell, halving or doubling the Gaussian changes the value at 100 K by 27%."]}}, "notes_on_the_results": {"remarks": ["1 of the 6 melts ended with crystallites or stacked layers, and is left out."]}, "run_times": ["r²SCAN+rVV10 relaxation, perturbation theory and Allen–Feldman sums in our DFT code (109 atoms): 368 s on 16 vCPUs (AMD EPYC)."]}